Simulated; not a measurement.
{"material": "amorphous SiO₂/largely crystalline HfO₂ with an oxide layer of 50% Ag and 50% Mg", "family": "dipole layers between amorphous silica and largely crystalline hafnia", "design": {"dopant": "Mg", "codopant": "Ag", "share": 50}, "added_cations_1e14_per_cm2": {"Ag": 3.63, "Mg": 3.63}, "method": "Learned potentials made this structure. NEP89 quenched the two films, and PET-MAD relaxed them, and then, with every mass set to 25 u, melted the middle of the stack at 5000 K, held it at 3200 K for 4.5 ps, cooled it to 1400 K in 9 ps and then to 100 K, and relaxed it. r²SCAN at 500 eV (PAW, Γ point, dipole correction) then relaxed it for up to 12 steps, towards 0.12 eV/Å. Atoms tagged 0 stayed where the potentials put them, and those tagged 2 moved as one body. The undoped stacks' and crystalline oxides' values were calculated beforehand in the DFT code, with the same PAW files. A threshold shift is the vacuum step of a blank, which is the same stack with a layer of HfO₂, less this stack's.", "check_against_measurements": "This method missed its check: for six elements, differences between mean shifts were 0.32 V off, where 0.25 was allowed and predicting no change gives 0.44. That supports a large change's direction, and not its size. The other quantities are unchecked. No measured shift was compared for Ag.", "limits": "There is no silicon channel, gate metal or fixed charge, and the layer was put at the interface by hand. The potentials have no explicit long-range electrostatics. PET-MAD's energies favour large dipoles more than r²SCAN's do, so it probably exaggerates differences between layers. The slab's free faces can set its gap. The melt's height is fixed by an assumed volume for each oxide, which the added thickness mostly repeats.", "note": "This is one small glass. Its step scatters from glass to glass by 0.6 to 1.2 V, depending on the layer, so only the mean of many is a prediction. A state's shares are as the DFT code divides it among the atoms, and another division would give other shares.", "zero_of_the_shifts": "The blank only adds HfO₂ to HfO₂, which should shift nothing, yet its vacuum step lies 0.26 ± 0.05 V from that of the stack with no layer, for an unknown cause. So the zero of these shifts is unsure by about that much, and those from the blank were mostly more negative than the measured ones.", "threshold_shift_of_all_cells_V": {"mean": -0.776, "standard_error": 0.081, "cells": 123, "mean_from_the_stack_with_no_layer": -0.506}, "r2SCAN": {"vacuum_step_hafnia_less_silica_eV": -0.281, "slab_gap_eV": 3.192, "highest_filled_state_shares": {"O": 0.48, "Si": 0.01, "Hf": 0.03, "Mg": 0.0, "Ag": 0.47}, "lowest_empty_state_shares": {"O": 0.49, "Si": 0.02, "Hf": 0.14, "Mg": 0.03, "Ag": 0.31}, "threshold_shift_V": -0.717, "largest_force_left_eV_per_angstrom": 0.092, "dopants": {"Ag": {"effective_coordination_number": 2.86, "oxygen_bond_angstrom": 2.266, "share_of_its_oxygens_on_Si": 0.36, "share_of_its_oxygens_on_Hf": 0.91}, "Mg": {"effective_coordination_number": 4.16, "oxygen_bond_angstrom": 2.02, "share_of_its_oxygens_on_Si": 0.29, "share_of_its_oxygens_on_Hf": 0.79}}, "Si_O_Si_bridges": 42, "oxygens_on_one_Si": 12, "O_O_bonds": 0}, "structure_from_the_learned_potentials": {"cell_angstrom": [10.5, 10.5, 28.0], "elements": "O O Si Si Si Si O Si O O O Si O O O O O O O O Si Si Si Si O O O O O O O Si O O O O O O Si O Si O O O Si Si Si Si O O Si Si Si O O O Si O O O O O O Si Si Si O O O O O O Hf O O O Hf O Hf O O Hf Hf O Hf O O O O Hf O Hf Hf O O O O O O O O O O O O O O O O Hf O O Hf Hf O Hf O O O O Hf Hf Hf O Hf Hf Hf Hf O O O O O O Hf O O O O Hf Hf O O Hf O O Mg O Mg O Ag Ag O Mg O Mg Ag Ag", "tags": "01000011111001110101001001000010001001101101101111101111101100010011000011211122222122212221112211222121211111121222211212121221121122211211212111111111111111", "positions_angstrom": [[1.488, 1.186, 6.88], [3.728, 1.021, 10.306], [5.208, 3.607, 6.224], [2.001, 6.512, 8.445], [0.108, 1.765, 7.575], [2.524, 10.424, 6.654], [10.469, 4.993, 11.671], [7.703, 1.24, 11.61], [3.357, 1.358, 13.148], [4.18, 9.719, 14.321], [7.341, 2.737, 12.093], [10.142, 4.735, 7.875], [2.964, 9.984, 8.173], [9.581, 7.032, 10.251], [6.046, 8.084, 13.712], [7.053, 0.256, 12.705], [0.076, 7.246, 5.081], [7.679, 8.798, 10.691], [6.92, 10.474, 6.093], [9.208, 8.29, 12.605], [5.449, 0.636, 6.427], [6.545, 5.991, 6.366], [4.071, 4.609, 11.33], [3.738, 6.014, 6.089], [5.057, 3.62, 7.841], [6.6, 3.834, 9.882], [7.717, 6.801, 5.61], [5.443, 2.107, 5.748], [2.614, 6.814, 5.257], [1.752, 9.341, 5.723], [2.326, 7.165, 9.897], [5.653, 4.68, 8.904], [9.348, 0.839, 7.066], [1.266, 7.563, 7.449], [5.293, 9.482, 9.683], [9.539, 5.99, 7.054], [3.376, 6.123, 7.674], [3.812, 8.144, 12.03], [9.344, 5.459, 10.642], [9.103, 8.836, 6.196], [4.438, 8.314, 13.568], [0.167, 1.531, 9.182], [10.342, 3.314, 7.094], [9.334, 1.282, 11.542], [6.869, 4.117, 11.457], [9.23, 7.217, 6.01], [2.975, 1.58, 11.644], [10.148, 0.923, 15.353], [4.443, 5.167, 9.864], [9.264, 4.584, 9.253], [0.041, 0.757, 10.616], [4.172, 0.146, 9.052], [2.57, 7.197, 11.524], [7.927, 5.328, 11.472], [1.241, 7.462, 12.348], [10.293, 9.636, 10.489], [9.25, 8.438, 10.973], [7.96, 9.428, 8.29], [3.119, 3.244, 11.348], [7.201, 0.791, 10.127], [6.523, 4.466, 5.798], [3.907, 4.44, 5.661], [3.986, 0.092, 5.907], [6.925, 9.751, 9.599], [1.427, 7.761, 5.832], [8.323, 10.082, 6.864], [5.437, 4.483, 12.167], [2.959, 5.616, 11.907], [5.176, 6.732, 5.899], [1.083, 5.178, 8.485], [6.45, 5.825, 8.017], [5.37, 0.556, 8.046], [8.454, 3.954, 16.157], [1.815, 7.718, 18.152], [7.466, 4.199, 21.097], [2.126, 9.458, 16.355], [3.879, 1.363, 18.696], [8.012, 8.061, 15.385], [7.467, 7.98, 22.476], [0.471, 6.733, 20.894], [3.966, 4.205, 21.106], [5.717, 5.316, 21.38], [3.965, 7.983, 22.482], [9.839, 7.831, 17.882], [5.717, 0.072, 21.388], [0.466, 4.204, 21.106], [9.216, 1.434, 22.869], [1.4, 4.496, 13.988], [2.215, 1.439, 22.876], [3.966, 2.735, 22.5], [5.717, 1.436, 22.866], [9.442, 6.886, 16.056], [7.776, 1.153, 18.635], [4.222, 0.488, 16.94], [2.217, 9.131, 22.913], [2.216, 3.884, 22.919], [2.542, 2.418, 15.972], [10.462, 5.063, 17.125], [9.213, 3.879, 22.918], [0.469, 9.458, 21.096], [3.959, 1.486, 20.913], [10.014, 2.585, 15.566], [2.215, 6.689, 22.86], [2.181, 0.247, 19.103], [7.465, 1.481, 20.911], [9.142, 5.619, 19.34], [10.373, 0.321, 16.839], [8.387, 2.914, 17.963], [5.762, 5.489, 19.2], [3.891, 5.34, 18.297], [7.172, 0.462, 16.959], [3.954, 6.734, 20.896], [7.369, 6.6, 18.79], [0.468, 7.981, 22.481], [5.718, 9.127, 22.908], [2.216, 0.077, 21.394], [7.466, 9.454, 21.09], [9.315, 0.073, 19.255], [8.964, 0.154, 14.572], [3.965, 9.458, 21.096], [2.621, 7.403, 16.14], [0.466, 2.734, 22.501], [2.946, 0.566, 15.171], [9.218, 6.684, 22.848], [0.81, 9.577, 18.028], [9.216, 5.315, 21.38], [2.216, 5.321, 21.385], [0.473, 6.266, 18.735], [5.688, 0.494, 19.209], [5.72, 3.881, 22.919], [4.051, 3.301, 18.272], [0.734, 7.187, 15.234], [5.715, 6.687, 22.847], [0.468, 1.486, 20.914], [7.466, 2.732, 22.497], [4.46, 6.877, 17.044], [7.678, 5.81, 16.908], [9.215, 9.124, 22.906], [2.158, 5.252, 19.302], [7.817, 9.164, 13.725], [9.218, 0.071, 21.389], [6.626, 8.146, 17.9], [7.465, 6.728, 20.892], [1.304, 3.942, 15.798], [6.862, 3.442, 15.276], [2.565, 5.304, 16.642], [0.253, 6.096, 13.474], [3.656, 7.212, 14.459], [1.482, 4.025, 12.174], [1.013, 0.673, 14.486], [10.275, 2.775, 19.152], [6.65, 1.218, 14.871], [9.271, 5.324, 14.787], [5.746, 9.818, 17.536], [1.385, 1.252, 11.41], [6.268, 7.188, 16.078], [1.036, 9.316, 13.407], [5.036, 3.154, 16.27]]}, "structure_after_r2SCAN": {"cell_angstrom": [10.5, 10.5, 28.0], "elements": "O O Si Si Si Si O Si O O O Si O O O O O O O O Si Si Si Si O O O O O O O Si O O O O O O Si O Si O O O Si Si Si Si O O Si Si Si O O O Si O O O O O O Si Si Si O O O O O O Hf O O O Hf O Hf O O Hf Hf O Hf O O O O Hf O Hf Hf O O O O O O O O O O O O O O O O Hf O O Hf Hf O Hf O O O O Hf Hf Hf O Hf Hf Hf Hf O O O O O O Hf O O O O Hf Hf O O Hf O O Mg O Mg O Ag Ag O Mg O Mg Ag Ag", "tags": "01000011111001110101001001000010001001101101101111101111101100010011000011211122222122212221112211222121211111121222211212121221121122211211212111111111111111", "positions_angstrom": [[1.488, 1.186, 6.88], [3.701, 1.024, 10.28], [5.208, 3.607, 6.224], [2.001, 6.512, 8.445], [0.108, 1.765, 7.575], [2.524, 10.424, 6.654], [10.464, 5.006, 11.569], [7.676, 1.257, 11.587], [3.37, 1.376, 13.101], [4.171, 9.718, 14.201], [7.343, 2.76, 12.078], [10.142, 4.735, 7.875], [2.964, 9.984, 8.173], [9.553, 7.059, 10.179], [6.003, 8.021, 13.692], [6.981, 0.254, 12.633], [0.076, 7.246, 5.081], [7.688, 8.835, 10.684], [6.92, 10.474, 6.093], [9.214, 8.28, 12.56], [5.449, 0.636, 6.427], [6.545, 5.991, 6.366], [4.062, 4.634, 11.319], [3.738, 6.014, 6.089], [5.057, 3.62, 7.841], [6.592, 3.83, 9.88], [7.717, 6.801, 5.61], [5.443, 2.107, 5.748], [2.614, 6.814, 5.257], [1.752, 9.341, 5.723], [2.326, 7.186, 9.867], [5.653, 4.68, 8.904], [9.348, 0.839, 7.066], [1.266, 7.563, 7.449], [5.294, 9.498, 9.69], [9.539, 5.99, 7.054], [3.376, 6.123, 7.674], [3.821, 8.148, 11.932], [9.312, 5.49, 10.588], [9.103, 8.836, 6.196], [4.405, 8.297, 13.488], [0.151, 1.551, 9.177], [10.342, 3.314, 7.094], [9.311, 1.288, 11.529], [6.86, 4.141, 11.452], [9.23, 7.217, 6.01], [2.977, 1.608, 11.611], [10.109, 0.912, 15.204], [4.446, 5.184, 9.852], [9.226, 4.592, 9.218], [0.03, 0.785, 10.613], [4.172, 0.146, 9.052], [2.567, 7.198, 11.49], [7.909, 5.362, 11.437], [1.22, 7.47, 12.277], [10.312, 9.661, 10.468], [9.263, 8.458, 10.939], [7.96, 9.428, 8.29], [3.142, 3.257, 11.3], [7.199, 0.827, 10.084], [6.523, 4.466, 5.798], [3.907, 4.44, 5.661], [3.986, 0.092, 5.907], [6.924, 9.777, 9.592], [1.427, 7.761, 5.832], [8.323, 10.082, 6.864], [5.43, 4.516, 12.16], [2.935, 5.623, 11.868], [5.176, 6.732, 5.899], [1.083, 5.178, 8.485], [6.45, 5.825, 8.017], [5.37, 0.556, 8.046], [8.329, 3.895, 15.984], [1.735, 7.711, 18.019], [7.438, 4.154, 20.909], [2.064, 9.407, 16.191], [3.859, 1.338, 18.533], [8.015, 8.038, 15.26], [7.438, 7.934, 22.288], [0.443, 6.688, 20.706], [3.938, 4.159, 20.918], [5.689, 5.27, 21.192], [3.936, 7.937, 22.294], [9.764, 7.754, 17.732], [5.688, 0.026, 21.2], [0.438, 4.158, 20.918], [9.188, 1.388, 22.681], [1.376, 4.441, 13.845], [2.187, 1.393, 22.688], [3.938, 2.689, 22.312], [5.688, 1.39, 22.678], [9.399, 6.811, 15.915], [7.741, 1.085, 18.448], [4.179, 0.433, 16.791], [2.188, 9.086, 22.725], [2.188, 3.838, 22.731], [2.497, 2.409, 15.824], [10.393, 4.994, 16.972], [9.184, 3.834, 22.73], [0.441, 9.412, 20.908], [3.93, 1.44, 20.725], [9.941, 2.559, 15.384], [2.186, 6.643, 22.672], [2.139, 0.215, 18.923], [7.436, 1.436, 20.723], [9.106, 5.552, 19.162], [10.357, 0.328, 16.687], [8.319, 2.846, 17.77], [5.741, 5.446, 19.019], [3.878, 5.23, 18.122], [7.158, 0.373, 16.783], [3.926, 6.688, 20.708], [7.343, 6.559, 18.616], [0.44, 7.936, 22.293], [5.69, 9.082, 22.72], [2.188, 0.032, 21.206], [7.438, 9.408, 20.902], [9.308, -0.013, 19.054], [8.926, 0.138, 14.433], [3.936, 9.413, 20.908], [2.565, 7.357, 16.038], [0.438, 2.689, 22.313], [2.902, 0.49, 15.088], [9.189, 6.638, 22.66], [0.706, 9.567, 17.929], [9.188, 5.269, 21.192], [2.188, 5.276, 21.197], [0.438, 6.208, 18.578], [5.669, 0.452, 19.024], [5.691, 3.835, 22.731], [4.092, 3.233, 18.064], [0.701, 7.1, 15.109], [5.686, 6.641, 22.659], [0.44, 1.44, 20.726], [7.438, 2.687, 22.309], [4.416, 6.792, 16.862], [7.635, 5.751, 16.732], [9.187, 9.079, 22.718], [2.138, 5.2, 19.115], [7.784, 9.15, 13.645], [9.19, 0.026, 21.201], [6.57, 8.084, 17.713], [7.436, 6.682, 20.704], [1.212, 3.92, 15.654], [6.662, 3.425, 15.226], [2.494, 5.254, 16.498], [0.247, 6.049, 13.372], [3.558, 7.211, 14.32], [1.393, 3.902, 12.052], [0.978, 0.666, 14.34], [10.227, 2.721, 18.954], [6.498, 1.175, 14.778], [9.226, 5.252, 14.628], [5.702, 9.762, 17.368], [1.36, 1.37, 11.384], [6.223, 7.14, 15.894], [0.989, 9.273, 13.377], [4.588, 3.167, 15.563]]}, "run_times": ["melt and quench of 2 cells with the learned potential PET-MAD, 64 runs (158 atoms): 2,712 to 5,168 s each on 4 vCPUs (AMD EPYC, Intel Xeon).", "r²SCAN relaxation, 124 runs (158 atoms): 103 to 993 s each on 16 vCPUs (AMD EPYC, Intel Xeon).", "HSE06 single point, 3 runs (158 atoms): 887 to 1,082 s each on 16 vCPUs (Intel Xeon)."]}